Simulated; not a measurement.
{"material": "amorphous SiO₂/largely crystalline HfO₂ with an oxide layer of Mg", "family": "dipole layers between amorphous silica and largely crystalline hafnia", "design": {"dopant": "Mg", "codopant": null, "share": 50}, "added_cations_1e14_per_cm2": {"Mg": 7.26}, "method": "Learned potentials made this structure. NEP89 quenched the two films, and PET-MAD relaxed them, and then, with every mass set to 25 u, melted the middle of the stack at 5000 K, held it at 3200 K for 4.5 ps, cooled it to 1400 K in 9 ps and then to 100 K, and relaxed it. r²SCAN at 500 eV (PAW, Γ point, dipole correction) then relaxed it for up to 12 steps, towards 0.12 eV/Å. Atoms tagged 0 stayed where the potentials put them, and those tagged 2 moved as one body. A threshold shift is the vacuum step of a blank, which is the same stack with a layer of HfO₂, less this stack's.", "check_against_measurements": "This method missed its check: for six elements, differences between mean shifts were 0.32 V off, where 0.25 was allowed and predicting no change gives 0.44. That supports a large change's direction, and not its size. The other quantities are unchecked.", "limits": "There is no silicon channel, gate metal or fixed charge, and the layer was put at the interface by hand. The potentials have no explicit long-range electrostatics. PET-MAD's energies favour large dipoles more than r²SCAN's do, so it probably exaggerates differences between layers. The slab's free faces can set its gap.", "note": "This is one small glass. Its step scatters by about 0.8 V from glass to glass, so only the mean of many is a prediction. A state's shares are as the DFT code divides it among the atoms, and another division would give other shares.", "caution": "Some of these results are doubtful; see the notes after them.", "zero_of_the_shifts": "The blank only adds HfO₂ to HfO₂, which should shift nothing, yet its vacuum step lies 0.26 ± 0.05 V from that of the stack with no layer, for an unknown cause. So the zero of these shifts is unsure by about that much, and those from the blank were mostly more negative than the measured ones.", "threshold_shift_of_all_cells_V": {"mean": -0.404, "standard_error": 0.085, "cells": 128, "mean_from_the_stack_with_no_layer": -0.139}, "r2SCAN": {"vacuum_step_hafnia_less_silica_eV": -0.581, "slab_gap_eV": 4.475, "highest_filled_state_shares": {"O": 0.95, "Si": 0.0, "Hf": 0.05, "Mg": 0.0}, "lowest_empty_state_shares": {"O": 0.62, "Si": 0.11, "Hf": 0.16, "Mg": 0.1}, "threshold_shift_V": -0.788, "largest_force_left_eV_per_angstrom": 0.053, "dopants": {"Mg": {"effective_coordination_number": 4.41, "oxygen_bond_angstrom": 2.048, "share_of_its_oxygens_on_Si": 0.5, "share_of_its_oxygens_on_Hf": 0.72}}, "Si_O_Si_bridges": 41, "oxygens_on_one_Si": 15, "O_O_bonds": 0}, "structure_from_the_learned_potentials": {"cell_angstrom": [10.5, 10.5, 28.0], "elements": "O O Si O O O O Si Si O O Si O O O Si O O Si Si Si O O Si O O O Si O O Si Si O O O O O Si Si O O O Si Si O O Si O O Si O O O O O O O O O Si O Si Si O O O O Si Si O O Si Hf O O O Hf Hf O O O Hf O Hf O Hf Hf O O Hf Hf O O O O Hf O O O O Hf Hf O Hf Hf O O O O O O O O O Hf Hf Hf Hf O O O O O Hf O O Hf O O O O Hf O O O Hf Hf O O O Hf O O O O O Mg O Mg Mg O O O Mg O O Mg Mg Mg Mg", "tags": "1000101110101100011011011111001100111011010100010001010111100101000010001122121211112122222221222112121221121122111212221221111111121222112212211111111111111111", "positions_angstrom": [[9.551, 2.076, 11.207], [0.514, 7.755, 8.054], [7.578, 5.099, 6.092], [5.448, 2.96, 7.446], [10.274, 10.127, 10.768], [6.96, 9.418, 5.875], [0.244, 6.637, 12.111], [9.498, 3.243, 12.336], [3.43, 0.099, 9.47], [1.35, 4.02, 5.508], [0.798, 7.491, 17.727], [0.034, 3.964, 6.492], [2.564, 0.213, 10.863], [9.169, 7.913, 14.447], [3.249, 5.728, 5.738], [6.077, 6.374, 8.346], [7.47, 6.648, 5.518], [9.689, 6.275, 9.624], [9.219, 0.779, 10.295], [3.808, 7.034, 6.502], [4.476, 2.994, 11.467], [5.215, 4.102, 12.383], [5.039, 7.69, 5.673], [2.086, 3.79, 12.764], [2.456, 5.165, 11.96], [6.971, 8.714, 10.189], [7.614, 0.559, 10.534], [6.75, 7.359, 11.025], [6.71, 7.757, 7.779], [0.316, 5.029, 7.684], [6.502, 10.178, 9.702], [5.601, 10.1, 15.056], [4.504, 6.445, 7.876], [2.979, 3.756, 7.579], [8.499, 3.071, 13.608], [4.269, 9.734, 14.179], [9.114, 4.584, 11.53], [4.164, 3.02, 8.403], [9.46, 6.116, 11.206], [0.508, 3.463, 12.944], [4.05, 3.232, 5.255], [1.644, 8.285, 10.831], [5.555, 2.891, 5.84], [1.26, 9.76, 11.323], [9.461, 0.794, 8.686], [3.743, 1.508, 8.812], [9.966, 0.881, 7.157], [4.88, 10.033, 9.938], [0.534, 10.145, 6.844], [2.902, 4.169, 5.988], [2.411, 9.718, 8.583], [6.194, 6.261, 9.945], [6.595, 4.036, 5.328], [5.099, 1.596, 12.03], [0.008, 2.388, 6.88], [2.868, 2.67, 11.862], [8.194, 6.993, 11.672], [10.188, 5.742, 15.806], [6.471, 0.883, 14.614], [0.559, 6.25, 8.695], [9.084, 4.483, 5.926], [9.02, 6.856, 15.608], [1.488, 8.949, 7.498], [4.529, 3.557, 9.907], [8.576, 0.774, 6.346], [6.12, 1.372, 5.665], [6.996, 5.216, 7.627], [7.029, 0.372, 6.601], [1.803, 6.722, 11.45], [2.605, 8.134, 6.612], [6.599, 0.377, 8.225], [6.583, 7.89, 6.155], [1.486, 2.025, 17.582], [2.792, 9.142, 19.041], [6.408, 5.601, 22.737], [1.489, 0.353, 20.931], [6.952, 5.535, 17.25], [2.6, 9.1, 21.213], [5.374, 0.035, 16.656], [9.266, 3.851, 20.732], [4.815, 6.183, 14.548], [4.024, 4.492, 15.572], [6.429, 8.708, 15.334], [3.316, 7.718, 14.773], [3.966, 2.103, 22.701], [4.107, 7.52, 18.608], [0.014, 0.35, 22.318], [4.019, 0.354, 20.737], [9.215, 2.103, 22.692], [2.603, 2.103, 21.221], [7.85, 5.6, 21.209], [9.213, 5.606, 22.688], [6.41, 9.096, 22.737], [2.776, 0.526, 17.029], [1.157, 2.101, 22.745], [5.265, 0.347, 22.322], [4.017, 3.85, 20.738], [0.072, 2.101, 19.002], [5.564, 3.159, 15.259], [6.736, 3.848, 20.93], [6.885, 9.031, 17.488], [5.263, 7.348, 22.315], [3.607, 8.258, 16.776], [5.264, 3.849, 22.323], [7.852, 2.1, 21.214], [7.939, 5.376, 18.973], [0.042, 5.278, 18.784], [1.486, 3.851, 20.931], [5.953, 7.182, 17.813], [5.427, 9.326, 18.874], [9.264, 7.35, 20.726], [6.736, 0.349, 20.927], [2.954, 5.813, 18.85], [7.924, 3.591, 16.863], [6.525, 1.976, 16.635], [0.011, 3.851, 22.32], [1.69, 9.149, 17.131], [2.6, 5.602, 21.215], [1.156, 5.603, 22.739], [9.268, 0.354, 20.73], [0.118, 3.438, 16.817], [4.014, 7.348, 20.731], [6.409, 2.097, 22.741], [4.18, 0.428, 18.522], [8.028, 2.104, 19.105], [2.586, 6.055, 15.752], [9.202, 0.489, 18.645], [2.82, 2.038, 19.122], [7.686, 5.877, 15.264], [5.785, 7.322, 12.304], [5.277, 2.106, 18.168], [0.011, 7.35, 22.312], [7.871, 0.391, 17.096], [1.483, 7.351, 20.92], [3.966, 9.099, 22.687], [7.85, 9.1, 21.207], [1.304, 5.451, 17.243], [0.283, 0.121, 17.411], [6.734, 7.35, 20.92], [1.158, 9.098, 22.737], [9.322, 3.701, 18.587], [9.215, 9.101, 22.682], [3.964, 5.603, 22.692], [2.788, 3.724, 14.201], [5.162, 4.758, 17.339], [8.291, 9.146, 19.027], [9.614, 7.115, 18.777], [1.553, 8.589, 15.212], [6.334, 2.552, 13.473], [4.025, 3.774, 18.689], [1.734, 6.081, 9.822], [2.681, 3.729, 17.076], [1.332, 9.971, 12.9], [9.267, 3.948, 15.336], [2.787, 7.308, 12.805], [8.463, 7.409, 17.067], [4.398, 5.885, 12.553], [3.488, 0.466, 12.693], [0.351, 8.443, 13.706], [6.62, 7.139, 14.11]]}, "structure_after_r2SCAN": {"cell_angstrom": [10.5, 10.5, 28.0], "elements": "O O Si O O O O Si Si O O Si O O O Si O O Si Si Si O O Si O O O Si O O Si Si O O O O O Si Si O O O Si Si O O Si O O Si O O O O O O O O O Si O Si Si O O O O Si Si O O Si Hf O O O Hf Hf O O O Hf O Hf O Hf Hf O O Hf Hf O O O O Hf O O O O Hf Hf O Hf Hf O O O O O O O O O Hf Hf Hf Hf O O O O O Hf O O Hf O O O O Hf O O O Hf Hf O O O Hf O O O O O Mg O Mg Mg O O O Mg O O Mg Mg Mg Mg", "tags": "1000101110101100011011011111001100111011010100010001010111100101000010001122121211112122222221222112121221121122111212221221111111121222112212211111111111111111", "positions_angstrom": [[9.476, 2.154, 11.114], [0.514, 7.755, 8.054], [7.578, 5.099, 6.092], [5.448, 2.96, 7.446], [10.146, 10.163, 10.801], [6.96, 9.418, 5.875], [0.17, 6.708, 12.095], [9.383, 3.287, 12.266], [3.403, 0.11, 9.475], [1.35, 4.02, 5.508], [0.55, 7.612, 17.511], [0.034, 3.964, 6.492], [2.478, 0.255, 10.814], [8.9, 8.063, 14.299], [3.249, 5.728, 5.738], [6.077, 6.374, 8.346], [7.47, 6.648, 5.518], [9.682, 6.291, 9.601], [9.139, 0.82, 10.276], [3.808, 7.034, 6.502], [4.344, 3.058, 11.415], [5.056, 4.171, 12.342], [5.039, 7.69, 5.673], [1.951, 3.804, 12.721], [2.297, 5.222, 12.017], [6.966, 8.747, 10.134], [7.54, 0.615, 10.535], [6.719, 7.409, 10.98], [6.71, 7.757, 7.779], [0.316, 5.029, 7.684], [6.458, 10.206, 9.702], [5.406, 10.225, 14.917], [4.504, 6.445, 7.876], [2.979, 3.756, 7.579], [8.337, 3.115, 13.49], [4.078, 9.847, 14.052], [9.039, 4.648, 11.487], [4.164, 3.02, 8.403], [9.412, 6.171, 11.178], [0.375, 3.468, 12.911], [4.05, 3.232, 5.255], [1.471, 8.341, 10.758], [5.555, 2.891, 5.84], [1.166, 9.818, 11.273], [9.461, 0.794, 8.686], [3.743, 1.508, 8.812], [9.966, 0.881, 7.157], [4.844, 10.026, 9.934], [0.534, 10.145, 6.844], [2.902, 4.169, 5.988], [2.411, 9.718, 8.583], [6.194, 6.267, 9.936], [6.595, 4.036, 5.328], [4.951, 1.657, 11.954], [0.008, 2.388, 6.88], [2.719, 2.743, 11.731], [8.154, 7.057, 11.627], [9.991, 5.88, 15.585], [6.302, 0.987, 14.49], [0.559, 6.25, 8.695], [9.084, 4.483, 5.926], [8.802, 6.968, 15.433], [1.488, 8.949, 7.498], [4.485, 3.624, 9.87], [8.576, 0.774, 6.346], [6.12, 1.372, 5.665], [6.996, 5.216, 7.627], [7.029, 0.372, 6.601], [1.726, 6.792, 11.416], [2.605, 8.134, 6.612], [6.599, 0.377, 8.225], [6.583, 7.89, 6.155], [1.241, 2.122, 17.356], [2.524, 9.253, 18.813], [6.122, 5.713, 22.514], [1.203, 0.465, 20.708], [6.716, 5.641, 17.057], [2.314, 9.212, 20.99], [5.141, 0.153, 16.505], [8.98, 3.963, 20.51], [4.657, 6.273, 14.442], [3.838, 4.574, 15.442], [6.212, 8.826, 15.198], [3.134, 7.802, 14.62], [3.68, 2.215, 22.479], [3.869, 7.629, 18.413], [-0.272, 0.461, 22.096], [3.733, 0.465, 20.514], [8.929, 2.214, 22.47], [2.317, 2.214, 20.999], [7.564, 5.712, 20.987], [8.927, 5.717, 22.466], [6.124, 9.208, 22.515], [2.535, 0.632, 16.794], [0.871, 2.213, 22.522], [4.979, 0.459, 22.099], [3.731, 3.962, 20.515], [-0.187, 2.21, 18.774], [5.413, 3.272, 15.158], [6.45, 3.96, 20.708], [6.635, 9.123, 17.328], [4.978, 7.46, 22.093], [3.379, 8.364, 16.582], [4.978, 3.961, 22.1], [7.566, 2.212, 20.992], [7.678, 5.49, 18.774], [-0.21, 5.401, 18.564], [1.201, 3.963, 20.709], [5.699, 7.282, 17.598], [5.165, 9.415, 18.697], [8.978, 7.461, 20.503], [6.45, 0.461, 20.705], [2.68, 5.941, 18.626], [7.722, 3.726, 16.686], [6.338, 2.084, 16.549], [-0.274, 3.962, 22.098], [1.446, 9.253, 16.912], [2.314, 5.714, 20.993], [0.87, 5.715, 22.516], [8.982, 0.466, 20.508], [-0.095, 3.57, 16.609], [3.728, 7.46, 20.509], [6.123, 2.209, 22.519], [3.913, 0.524, 18.316], [7.753, 2.206, 18.852], [2.374, 6.117, 15.52], [8.963, 0.593, 18.43], [2.541, 2.124, 18.902], [7.496, 5.96, 15.078], [5.706, 7.412, 12.21], [5.024, 2.204, 18.021], [-0.275, 7.462, 22.09], [7.651, 0.47, 16.892], [1.197, 7.463, 20.698], [3.68, 9.21, 22.465], [7.564, 9.211, 20.985], [1.088, 5.558, 17.046], [0.046, 0.216, 17.206], [6.448, 7.462, 20.697], [0.872, 9.209, 22.515], [9.088, 3.817, 18.385], [8.93, 9.213, 22.46], [3.679, 5.715, 22.47], [2.66, 3.6, 14.139], [4.932, 4.858, 17.212], [8.045, 9.253, 18.825], [9.387, 7.222, 18.578], [1.344, 8.619, 15.009], [6.197, 2.646, 13.389], [3.776, 3.85, 18.503], [1.738, 6.113, 9.817], [2.459, 3.84, 16.909], [1.238, 10.078, 12.842], [9.052, 4.084, 15.165], [2.804, 7.41, 12.591], [8.223, 7.493, 16.889], [4.318, 5.979, 12.446], [3.292, 0.603, 12.667], [0.072, 8.613, 13.575], [6.446, 7.272, 14.015]]}, "notes_on_the_results": {"known_limit": "The melt's height was fixed by an assumed volume for each oxide, mostly near its crystal's, so the added thickness largely repeats that input, and says little about which volumes suit a glass. Also, the blank's own HfO₂ opens about two Si–O–Si bridges a cell, and leaves about four more oxygens on one Si, so a gain in bridges against the blank needn't mean that a layer makes any. "}, "run_times": ["melt and quench of 2 cells with the learned potential PET-MAD, 64 runs (160 atoms): 1,959 to 4,689 s each on 4 vCPUs (AMD EPYC, Intel Xeon).", "r²SCAN relaxation, 128 runs (160 atoms): 95 to 532 s each on 16 vCPUs (AMD EPYC, Intel Xeon).", "HSE06 single point, 4 runs (160 atoms): 400 to 609 s each on 16 vCPUs (AMD EPYC, Intel Xeon)."]}